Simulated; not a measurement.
{"formula": "MgFe3(P2O7)2", "space_group": "P2_1/c", "property": "orbital make-up of the electronic states", "method": {"name": "r²SCAN+U (U = 2.5 eV on Fe), with Löwdin's projections of the states", "program": "our DFT code", "known_error": "In our tests on eleven compounds of Cr to Ni, VASP's U, which acts on other orbitals than our DFT code's, gave the d states 1 to 9 points more of the valence edge, in one made the lowest empty state another band's, and moved the d states' centre up by up to 0.4 eV and the anion's p down by up to 0.6 in the five where those were compared, while another choice of orbitals often changes a share by 10 to 60% of itself."}, "notes": ["Our DFT code projects the states on free atoms' orbitals, made orthogonal by Löwdin's method, and our own script averages over energy, so counts and shares are approximate.", "A shell's centre is the mean energy of the middle 80% of its filled states, over all its element's atoms, and its marks are the means around their 10% and 90% points. Its count includes its share of the bonds, so a formally empty shell has one too.", "What a shell has below the lowest energy that is counted, as in the 2s bands of N, O and F, is left out, so its count can be short.", "Energies are from the valence-band top, and states are counted down to −12 eV. A shell may have gaps between its marks, so its centre is a mean and needn't be a level. Weight in a distant band can pull a mark far out, and the centre too.", "The U lowers the filled states of the shell that it acts on and raises the empty ones, so these figures depend on its size.", "The shares of the highest filled and the lowest empty state are means over any states that are degenerate with them. Those within 0.3 eV can differ, since a flatter band nearby can outweigh that state.", "The rest of the states lies in shells that aren't named, such as most elements' outer s, or in no orbital, as between the atoms. Most metals' empty p shells aren't projected on, so their neighbours' counts and shares take in part of that weight.", "The remaining notes are on the crystal's structure and ground state.", "In our tests on oxides, the gap in r²SCAN with a U missed measured ones by 0.5 eV on average, and was about as often too wide as too narrow.", "r²SCAN+U can choose the wrong magnetic order, or give one to a crystal that really has none."], "caution": "The crystal's structure or ground state is in some doubt; see the notes after the results.", "structure": {"cell": {"a": 7.231, "b": 7.416, "c": 9.657, "beta": 112.4}, "sites": [["Mg", "2a", 0, 0, 0], ["Fe", "2b", 0.5, 0, 0], ["Fe", "4e", 0.3147, 0.1323, 0.4826], ["P", "4e", 0.0775, 0.0888, 0.7009], ["P", "4e", 0.3592, 0.7018, 0.1867], ["O", "4e", 0.1269, 0.237, 0.6124], ["O", "4e", 0.1397, 0.5502, 0.8376], ["O", "4e", 0.1551, 0.599, 0.16], ["O", "4e", 0.1861, 0.1101, 0.8728], ["O", "4e", 0.295, 0.6201, 0.6053], ["O", "4e", 0.4659, 0.709, 0.358], ["O", "4e", 0.4743, 0.5861, 0.1179]], "relaxed_in": "r²SCAN+U (U = 2.5 eV on Fe)", "starting_structure": "a calculated one from the Materials Project"}, "values": {"filled_shells": {"Fe 3d": {"electrons_per_atom": 6.2, "centre_eV": -3.52, "lower_mark_eV": -6.4, "upper_mark_eV": -0.6}, "P 3p": {"electrons_per_atom": 1.0, "centre_eV": -6.96, "lower_mark_eV": -8.8, "upper_mark_eV": -3.9}, "O 2p": {"electrons_per_atom": 5.0, "centre_eV": -4.82, "lower_mark_eV": -8.1, "upper_mark_eV": -2.3}}, "shares_within_0.3_eV_of_the_valence_band_top_percent": {"Fe 3d": 94, "O 2p": 5, "the rest": 1}, "shares_within_0.3_eV_of_the_conduction_band_bottom_percent": {"Fe 3d": 95, "O 2p": 3, "P 3p": 1, "the rest": 2}, "shares_of_the_highest_filled_state_percent": {"Fe 3d": 94, "O 2p": 6, "the rest": 1}, "shares_of_the_lowest_empty_state_percent": {"Fe 3d": 94, "O 2p": 3, "P 3p": 1, "the rest": 3}, "other_spins_edge_below_the_valence_band_top_eV": 0.8, "other_spins_edge_above_the_conduction_band_bottom_eV": 0.47, "top_and_bottom_have_opposite_spins": true}, "ground_state": {"method": "r²SCAN+U", "program": "our DFT code", "energy_above_hull_meV_per_atom": 48, "magnetic_order": "ferrimagnetic", "kind_of_order_is_decided_in_this_method": false}, "notes_on_the_results": {"notes": ["The remaining notes are on the crystal's structure and ground state.", "The magnetic order is undecided, since the lowest states are too close to rank with confidence.", "The electrons with a U may settle in several states, and this is the lowest that a search found in this cell."]}, "run_times": {"this_property": ["Our DFT code, r²SCAN+U single point with density of states (44 atoms, 48 k-points, 504-point k-mesh for the density of states, spin-polarised): 5.9 min on 16 vCPUs (AMD EPYC)."]}}